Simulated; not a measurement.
{"formula": "LaAu3Al", "space_group": "P6_3/mmc", "property": "orbital make-up of the electronic states", "method": {"name": "r²SCAN, with Löwdin's projections of the states", "program": "our DFT code", "known_error": "In our tests on 61 crystals, our DFT code and VASP agreed within 0.05 eV on a centre and 1 point on a share nine times in ten, but another choice of orbitals often changes a share by 10 to 60% of itself, and typically moves a centre by 0.1 eV, or by 0.3 for an early metal's d and 0.7 for a metal's p."}, "notes": ["Our DFT code projects the states on free atoms' orbitals, made orthogonal by Löwdin's method, and our own script averages over energy, so counts and shares are approximate.", "A shell's centre is the mean energy of the middle 80% of its filled states, over all its element's atoms, and its marks are the means around their 10% and 90% points. Its count includes its share of the bonds, so a formally empty shell has one too.", "Energies are from the Fermi level, and states are counted down to −12 eV, or −17 for La 5d and Al 3p. A shell may have gaps between its marks, so its centre is a mean and needn't be a level. Weight in a distant band can pull a mark far out, and the centre too.", "Densities of states are of both spins, and are converged to about 5%, except beside narrow peaks and in dips. Those at the Fermi level are averaged over about 0.1 eV, so beside a steep edge they take in its tail.", "The rest of the states lies in shells that aren't named, such as most elements' outer s, or in no orbital, as between the atoms. Most metals' empty p shells aren't projected on, so their neighbours' counts and shares take in part of that weight.", "The d shell of La is wide enough to take in part of the neighbours' states, so its weight in the filled states and at the Fermi level can be too high.", "The f shell of La is empty in the free atom, so its count is mixed in from other states, and its weight in the filled states and at the Fermi level depends much on the projection.", "These states are calculated without spin–orbit coupling, which would split Au 5d."], "values": {"filled_shells": {"La 5d": {"electrons_per_atom": 2.1, "centre_eV": -3.03, "lower_mark_eV": -6.4, "upper_mark_eV": -0.2}, "La 4f": {"electrons_per_atom": 0.2, "centre_eV": -2.73, "lower_mark_eV": -5.8, "upper_mark_eV": -0.2}, "Au 5d": {"electrons_per_atom": 9.6, "centre_eV": -5.06, "lower_mark_eV": -6.3, "upper_mark_eV": -3.8}, "Al 3p": {"electrons_per_atom": 2.4, "centre_eV": -4.07, "lower_mark_eV": -7.5, "upper_mark_eV": -0.6}}, "states_at_the_fermi_level_per_eV_per_atom": 0.74, "mean_states_per_eV_per_atom_in_ranges_from_the_fermi_level": {"−1.5 to 0 eV": 0.35, "−0.3 to 0 eV": 0.54, "0 to 0.3 eV": 0.69, "0 to 1.5 eV": 0.58}, "shares_at_the_fermi_level_percent": {"La 5d": 43, "Al 3p": 19, "Au 5d": 10, "La 4f": 4, "the rest": 24}, "states_at_the_fermi_level_per_eV_per_atom_of_its_element": {"La 5d": 1.59, "La 4f": 0.14, "Au 5d": 0.12, "Al 3p": 0.71}}, "structure": {"cell": {"a": 6.62, "c": 5.645}, "sites": [["La", "2c", "1/3", "2/3", 0.25], ["Au", "6h", 0.809, 0.618, 0.25], ["Al", "2a", 0, 0, 0]], "relaxed_in": "r²SCAN", "starting_structure": "a calculated one from the Alexandria database"}, "ground_state": {"method": "r²SCAN", "program": "our DFT code", "energy_above_hull_meV_per_atom": 62, "magnetic_order": "none"}, "notes_on_the_results": {"notes": ["Within 1.5 eV of the Fermi level the density of states, per eV and atom and averaged over about 0.1 eV, is highest (0.98) at the upper end of that range. Within 1.5 eV of the Fermi level it is lowest (0.21) at −0.70 eV."]}, "run_times": {"this_property": ["Our DFT code, r²SCAN single point with density of states (10 atoms, 252 k-points, 12×12×12 k-mesh for the density of states): 18 s on 16 vCPUs (AMD EPYC)."]}}